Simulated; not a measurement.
{"material": "amorphous SiO₂/largely crystalline HfO₂ with an oxide layer of 50% Sr and 50% Ti", "family": "dipole layers between amorphous silica and largely crystalline hafnia", "design": {"dopant": "Sr", "codopant": "Ti", "share": 50}, "added_cations_1e14_per_cm2": {"Sr": 3.63, "Ti": 3.63}, "method": "Learned potentials made this structure. NEP89 quenched the two films, and PET-MAD relaxed them, and then, with every mass set to 25 u, melted the middle of the stack at 5000 K, held it at 3200 K for 4.5 ps, cooled it to 1400 K in 9 ps and then to 100 K, and relaxed it. r²SCAN at 500 eV (PAW, Γ point, dipole correction) then relaxed it for up to 12 steps, towards 0.12 eV/Å. Atoms tagged 0 stayed where the potentials put them, and those tagged 2 moved as one body. The undoped stacks' and crystalline oxides' values were calculated beforehand in the DFT code, with the same PAW files. A threshold shift is the vacuum step of a blank, which is the same stack with a layer of HfO₂, less this stack's.", "check_against_measurements": "This method missed its check: for six elements, differences between mean shifts were 0.32 V off, where 0.25 was allowed and predicting no change gives 0.44. That supports a large change's direction, and not its size. The other quantities are unchecked. Measured with Sr alone, in other stacks: the most negative of five caps of unknown dose (Kirsch et al., Applied Physics Letters, 2008), whose shifts were 0.25 to 0.6 V in size (Sivasubramani et al., VLSI Symposium 2007). Measured with Ti alone, in other stacks: about +0.25 V for 1 nm of its oxide (Maeng et al., Applied Physics Letters 96, 082905, 2010).", "limits": "There is no silicon channel, gate metal or fixed charge, and the layer was put at the interface by hand. The potentials have no explicit long-range electrostatics. PET-MAD's energies favour large dipoles more than r²SCAN's do, so it probably exaggerates differences between layers. The slab's free faces can set its gap. The melt's height is fixed by an assumed volume for each oxide, which the added thickness mostly repeats.", "note": "This is one small glass. Its step scatters from glass to glass by 0.6 to 1.2 V, depending on the layer, so only the mean of many is a prediction. A state's shares are as the DFT code divides it among the atoms, and another division would give other shares.", "zero_of_the_shifts": "The blank only adds HfO₂ to HfO₂, which should shift nothing, yet its vacuum step lies 0.26 ± 0.05 V from that of the stack with no layer, for an unknown cause. So the zero of these shifts is unsure by about that much, and those from the blank were mostly more negative than the measured ones.", "threshold_shift_of_all_cells_V": {"mean": -0.597, "standard_error": 0.075, "cells": 128, "mean_from_the_stack_with_no_layer": -0.332}, "r2SCAN": {"vacuum_step_hafnia_less_silica_eV": 0.427, "slab_gap_eV": 3.379, "highest_filled_state_shares": {"O": 0.95, "Si": 0.0, "Hf": 0.05, "Sr": 0.0, "Ti": 0.0}, "lowest_empty_state_shares": {"O": 0.21, "Si": 0.01, "Hf": 0.01, "Sr": 0.0, "Ti": 0.76}, "threshold_shift_V": -1.823, "largest_force_left_eV_per_angstrom": 0.102, "dopants": {"Sr": {"effective_coordination_number": 4.89, "oxygen_bond_angstrom": 2.543, "share_of_its_oxygens_on_Si": 0.47, "share_of_its_oxygens_on_Hf": 0.41}, "Ti": {"effective_coordination_number": 4.29, "oxygen_bond_angstrom": 1.851, "share_of_its_oxygens_on_Si": 0.27, "share_of_its_oxygens_on_Hf": 0.47}}, "Si_O_Si_bridges": 44, "oxygens_on_one_Si": 8, "O_O_bonds": 0}, "structure_from_the_learned_potentials": {"cell_angstrom": [10.5, 10.5, 29.0], "elements": "O O Si O Si O O O O O Si Si O O O O O O O Si O O Si O O O O O Si O O O O Si O Si O Si O O Si O O O Si O O O Si O Si Si Si Si Si O O O O O O O O O Si Si Si Si O Si O Si O O O Hf O O O O O O O Hf Hf O O O O O Hf Hf O O O O O O Hf Hf O O Hf O Hf O O Hf Hf O Hf Hf O O Hf O Hf O O Hf O O O O O O Hf O Hf O O Hf O O O Hf O Hf Hf O O Hf Hf O O O O Sr O O Ti O Sr O Sr Ti O O Sr O Ti Ti O O", "tags": "11101100100001111100010011001010101110101001101101000000001100000111111121221212111222211121221111211111122112211222122221212222112211121122211211111111111111111111", "positions_angstrom": [[2.175, 3.849, 12.15], [10.34, 4.789, 9.605], [2.305, 0.514, 9.425], [2.556, 7.418, 8.696], [0.785, 2.39, 14.96], [4.115, 2.661, 11.045], [2.048, 0.667, 7.869], [3.734, 3.728, 5.935], [1.55, 9.629, 9.859], [0.396, 8.59, 7.651], [4.088, 7.032, 8.345], [5.14, 9.681, 6.816], [4.251, 5.845, 7.258], [0.334, 1.596, 16.278], [5.037, 0.209, 11.937], [7.988, 4.004, 12.598], [0.138, 7.419, 9.901], [0.688, 5.944, 11.878], [7.866, 5.01, 7.546], [4.957, 4.532, 6.62], [5.914, 10.472, 8.018], [8.248, 10.477, 9.255], [1.022, 4.642, 8.509], [4.654, 8.32, 7.556], [6.396, 1.573, 10.235], [6.294, 9.035, 10.196], [7.579, 8.41, 7.847], [7.849, 2.363, 8.286], [8.676, 3.741, 14.085], [9.134, 9.117, 5.774], [9.963, 2.692, 13.956], [1.551, 3.405, 7.597], [7.161, 4.252, 9.949], [1.189, 8.236, 8.999], [7.339, 9.563, 12.581], [10.173, 6.056, 10.638], [5.122, 8.022, 12.186], [7.139, 3.821, 8.366], [3.424, 6.093, 11.746], [9.204, 5.132, 5.403], [2.592, 3.227, 10.692], [6.347, 9.361, 5.741], [3.873, 10.435, 6.143], [2.332, 4.419, 9.608], [5.987, 9.36, 11.759], [7.524, 7.031, 5.66], [6.09, 5.663, 11.834], [1.77, 1.815, 10.324], [2.306, 0.413, 6.285], [3.895, 0.487, 9.662], [7.704, 5.474, 5.998], [7.001, 9.549, 8.841], [0.225, 5.644, 5.791], [2.143, 3.384, 6.055], [7.676, 8.526, 6.221], [5.615, 3.677, 7.836], [6.231, 4.824, 5.591], [2.024, 1.841, 5.552], [4.884, 6.726, 9.715], [9.042, 1.955, 10.763], [0.423, 7.21, 5.335], [0.58, 5.734, 7.385], [1.295, 9.807, 5.62], [1.266, 4.502, 5.226], [0.193, 8.676, 6.06], [4.885, 6.624, 11.335], [7.493, 4.941, 11.376], [7.981, 1.53, 9.706], [9.868, 9.955, 14.143], [2.103, 5.495, 12.488], [1.691, 3.697, 15.345], [4.911, 1.252, 10.674], [9.093, 6.891, 21.939], [5.294, 2.783, 17.946], [7.344, 9.644, 23.713], [5.596, 8.355, 23.333], [3.75, 5.497, 19.984], [2.098, 4.371, 21.749], [0.443, 0.269, 20.127], [3.848, 1.961, 23.772], [0.477, 6.548, 16.173], [2.128, 0.081, 18.053], [5.602, 5.242, 18.03], [9.1, 3.112, 23.337], [0.345, 0.527, 22.239], [5.602, 4.363, 21.752], [0.349, 1.961, 23.766], [5.208, 1.798, 15.589], [5.208, 0.021, 17.912], [7.591, 3.2, 15.124], [9.094, 8.356, 23.331], [8.986, 9.62, 19.615], [3.841, 9.645, 23.707], [7.345, 7.204, 23.76], [3.849, 0.247, 20.132], [1.942, 5.283, 17.947], [2.211, 5.905, 14.005], [7.262, 0.167, 20.153], [7.345, 5.772, 22.233], [6.055, 3.798, 16.278], [7.396, 3.028, 19.557], [3.423, 6.535, 16.301], [5.663, 9.366, 19.552], [9.114, 5.256, 18.112], [2.044, 9.278, 19.639], [3.843, 7.206, 23.759], [3.846, 4.401, 23.705], [2.074, 4.082, 19.594], [0.474, 1.362, 18.29], [0.341, 9.646, 23.704], [3.844, 5.774, 22.233], [7.28, 6.621, 18.27], [5.566, 7.789, 17.9], [7.35, 1.959, 23.774], [3.846, 0.527, 22.245], [0.347, 4.402, 23.7], [3.81, 6.761, 18.346], [5.599, 9.614, 21.754], [2.096, 6.894, 21.935], [5.6, 3.109, 23.34], [2.098, 1.641, 21.951], [0.141, 2.972, 19.494], [5.595, 6.888, 21.943], [0.103, 8.27, 19.642], [2.093, 9.617, 21.749], [9.098, 4.366, 21.75], [2.098, 3.113, 23.335], [5.599, 1.638, 21.958], [3.838, 1.532, 18.573], [9.383, 0.186, 18.045], [9.096, 1.642, 21.953], [7.347, 0.524, 22.246], [0.415, 5.515, 20.082], [9.391, 5.071, 14.631], [3.893, 8.261, 19.79], [2.094, 8.358, 23.328], [3.86, 2.955, 20.042], [5.635, 3.984, 19.636], [0.345, 5.776, 22.227], [7.35, 4.4, 23.708], [9.09, 9.617, 21.753], [8.992, 4.103, 19.712], [0.261, 6.703, 18.343], [0.346, 7.206, 23.755], [6.963, 9.784, 15.455], [4.081, 9.586, 15.353], [8.987, 7.579, 17.393], [5.35, 7.151, 15.056], [7.444, 8.252, 19.511], [7.293, 5.566, 20.073], [8.227, 9.345, 14.212], [7.247, 5.847, 16.239], [10.463, 0.906, 12.238], [2.217, 2.62, 18.148], [3.782, 2.716, 13.942], [5.39, 0.051, 16.027], [1.703, 1.377, 14.071], [2.034, 7.844, 18.16], [1.551, 9.774, 15.645], [4.872, 4.558, 15.032], [1.978, 5.529, 15.858], [8.944, 6.455, 15.749], [8.64, 6.086, 11.115], [8.341, 7.558, 14.456]]}, "structure_after_r2SCAN": {"cell_angstrom": [10.5, 10.5, 29.0], "elements": "O O Si O Si O O O O O Si Si O O O O O O O Si O O Si O O O O O Si O O O O Si O Si O Si O O Si O O O Si O O O Si O Si Si Si Si Si O O O O O O O O O Si Si Si Si O Si O Si O O O Hf O O O O O O O Hf Hf O O O O O Hf Hf O O O O O O Hf Hf O O Hf O Hf O O Hf Hf O Hf Hf O O Hf O Hf O O Hf O O O O O O Hf O Hf O O Hf O O O Hf O Hf Hf O O Hf Hf O O O O Sr O O Ti O Sr O Sr Ti O O Sr O Ti Ti O O", "tags": "11101100100001111100010011001010101110101001101101000000001100000111111121221212111222211121221111211111122112211222122221212222112211121122211211111111111111111111", "positions_angstrom": [[2.126, 3.798, 12.116], [10.318, 4.769, 9.576], [2.286, 0.509, 9.429], [2.556, 7.418, 8.696], [0.525, 2.109, 14.84], [4.085, 2.641, 10.996], [2.048, 0.667, 7.869], [3.734, 3.728, 5.935], [1.532, 9.62, 9.858], [0.396, 8.59, 7.651], [4.088, 7.032, 8.345], [5.14, 9.681, 6.816], [4.251, 5.845, 7.258], [0.081, 1.294, 16.141], [5.014, 0.191, 11.915], [7.83, 3.888, 12.555], [0.119, 7.405, 9.877], [0.682, 5.928, 11.831], [7.866, 5.01, 7.546], [4.957, 4.532, 6.62], [5.914, 10.472, 8.018], [8.247, 10.474, 9.26], [1.022, 4.642, 8.509], [4.654, 8.32, 7.556], [6.375, 1.556, 10.212], [6.276, 9.022, 10.174], [7.579, 8.41, 7.847], [7.849, 2.363, 8.286], [8.451, 3.495, 14.04], [9.134, 9.117, 5.774], [9.69, 2.403, 13.858], [1.551, 3.405, 7.597], [7.13, 4.257, 9.931], [1.189, 8.236, 8.999], [7.314, 9.531, 12.543], [10.147, 6.032, 10.616], [5.057, 8.015, 12.143], [7.139, 3.821, 8.366], [3.4, 6.053, 11.787], [9.204, 5.132, 5.403], [2.56, 3.207, 10.664], [6.347, 9.361, 5.741], [3.873, 10.435, 6.143], [2.324, 4.431, 9.6], [5.951, 9.334, 11.74], [7.524, 7.031, 5.66], [6.059, 5.661, 11.823], [1.741, 1.812, 10.28], [2.306, 0.413, 6.285], [3.876, 0.45, 9.656], [7.704, 5.474, 5.998], [7.001, 9.549, 8.841], [0.225, 5.644, 5.791], [2.143, 3.384, 6.055], [7.676, 8.526, 6.221], [5.615, 3.677, 7.836], [6.231, 4.824, 5.591], [2.024, 1.841, 5.552], [4.856, 6.697, 9.714], [9.026, 1.956, 10.758], [0.423, 7.21, 5.335], [0.58, 5.734, 7.385], [1.295, 9.807, 5.62], [1.266, 4.502, 5.226], [0.193, 8.676, 6.06], [4.842, 6.598, 11.334], [7.447, 4.911, 11.378], [7.968, 1.531, 9.705], [9.712, 9.59, 14.169], [2.057, 5.427, 12.486], [1.409, 3.438, 15.194], [4.893, 1.238, 10.656], [8.687, 6.566, 21.825], [4.858, 2.522, 17.814], [6.938, 9.319, 23.598], [5.19, 8.03, 23.219], [3.366, 5.164, 19.865], [1.692, 4.046, 21.635], [0.056, -0.027, 19.997], [3.442, 1.636, 23.657], [0.165, 6.339, 16.088], [1.756, -0.231, 17.934], [5.262, 4.96, 17.908], [8.694, 2.788, 23.223], [-0.061, 0.202, 22.124], [5.196, 4.038, 21.638], [-0.057, 1.636, 23.652], [4.986, 1.508, 15.475], [4.84, -0.253, 17.802], [7.323, 2.942, 15.023], [8.688, 8.031, 23.217], [8.603, 9.357, 19.5], [3.435, 9.32, 23.593], [6.939, 6.879, 23.645], [3.441, -0.072, 20.014], [1.544, 4.966, 17.826], [2.081, 5.783, 14.007], [6.86, -0.131, 20.029], [6.939, 5.447, 22.118], [5.761, 3.503, 16.191], [7.007, 2.745, 19.376], [3.097, 6.247, 16.269], [5.293, 9.07, 19.443], [8.735, 4.993, 18.0], [1.675, 8.984, 19.54], [3.437, 6.881, 23.644], [3.439, 4.076, 23.59], [1.678, 3.767, 19.489], [0.091, 1.054, 18.165], [-0.065, 9.322, 23.589], [3.438, 5.45, 22.118], [6.914, 6.332, 18.169], [5.201, 7.508, 17.797], [6.944, 1.634, 23.66], [3.44, 0.202, 22.131], [-0.059, 4.077, 23.586], [3.464, 6.47, 18.283], [5.193, 9.289, 21.64], [1.69, 6.569, 21.821], [5.194, 2.785, 23.225], [1.692, 1.317, 21.836], [-0.269, 2.673, 19.343], [5.189, 6.563, 21.828], [-0.297, 7.987, 19.505], [1.687, 9.292, 21.635], [8.692, 4.042, 21.635], [1.692, 2.788, 23.221], [5.193, 1.313, 21.843], [3.448, 1.238, 18.478], [8.972, -0.063, 17.919], [8.69, 1.317, 21.839], [6.941, 0.2, 22.132], [0.028, 5.207, 19.962], [9.196, 4.775, 14.652], [3.534, 7.956, 19.705], [1.688, 8.033, 23.214], [3.471, 2.634, 19.948], [5.24, 3.683, 19.518], [-0.061, 5.452, 22.113], [6.944, 4.075, 23.593], [8.684, 9.292, 21.638], [8.598, 3.816, 19.596], [-0.11, 6.42, 18.25], [-0.06, 6.881, 23.64], [6.747, 9.527, 15.416], [3.861, 9.3, 15.218], [8.623, 7.303, 17.251], [4.981, 6.845, 14.985], [7.091, 7.964, 19.377], [6.9, 5.266, 19.958], [8.043, 9.062, 14.22], [6.911, 5.563, 16.115], [10.179, 0.561, 12.214], [1.834, 2.321, 18.05], [3.526, 2.425, 13.868], [5.148, -0.229, 15.942], [1.439, 1.115, 13.919], [1.68, 7.524, 18.106], [1.354, 9.448, 15.563], [4.597, 4.264, 14.937], [1.635, 5.263, 15.825], [8.605, 6.198, 15.663], [8.626, 6.03, 11.13], [8.002, 7.257, 14.306]]}, "run_times": ["melt and quench of 2 cells with the learned potential PET-MAD, 64 runs (164 atoms): 2,207 to 5,026 s each on 4 vCPUs (AMD EPYC, Intel Xeon).", "r²SCAN relaxation, 128 runs (164 atoms): 118 to 1,129 s each on 16 vCPUs (AMD EPYC, Intel Xeon).", "HSE06 single point, 4 runs (164 atoms): 443 to 894 s each on 16 vCPUs (AMD EPYC, Intel Xeon)."]}